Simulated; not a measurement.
{"formula": "LiAl2Br8", "space_group": "C2/m", "property": "band gap", "method": {"name": "HSE06, without phonons or spin–orbit coupling", "program": "dft", "known_error": "In our tests HSE06 and r²SCAN disagreed on which magnets are half-metals, as on Co₂MnSi and Co₂FeSi, and we have no test of one spin's gap against measurement."}, "notes": ["HSE06 exaggerates a metal's splitting of the spins, and can make a half-metal of one that really has no such gap, or no moments.", "The calculation keeps the crystal's symmetry, so it could miss a gap that needs orbitals or charges to order, or atoms to pair.", "The remaining notes are on the crystal's structure and ground state.", "Without a U, r²SCAN+rVV10 can turn an insulating oxide or halide with moments into a metal.", "r²SCAN+rVV10 can give a metal moments that are too large, or that the real one lacks, and can choose the wrong order."], "caution": "The crystal's structure or ground state is in some doubt; see the notes after the results.", "values": {"band_gap_eV": 0.0, "sizes_of_the_largest_moments_within_atomic_spheres_μB": {"Br": 0.17}}, "structure": {"cell": {"a": 14.237, "b": 7.166, "c": 6.412, "beta": 90.96}, "sites": [["Li", "2a", 0, 0, 0], ["Al", "4i", 0.1612, 0, 0.6297], ["Br", "4i", 0.1672, 0, 0.2667], ["Br", "4i", 0.3158, 0, 0.749], ["Br", "8j", 0.0814, 0.2531, 0.7566]], "relaxed_in": "r²SCAN+rVV10", "starting_structure": "a calculated one from the Alexandria database"}, "ground_state": {"method": "r²SCAN+rVV10", "program": "dft", "energy_above_hull_meV_per_atom": 71, "band_gap_eV": 0.0, "magnetic_order": "ferromagnetic", "kind_of_order_is_decided_in_this_method": false}, "notes_on_the_results": {"notes": ["It is a half-metal in HSE06: the majority spin has a gap of 5.43 eV, with the Fermi level about 0.3 eV above the gap's lower edge.", "In r²SCAN+rVV10 it isn't a half-metal.", "The remaining notes are on the crystal's structure and ground state.", "The crystal's relaxation moved far from the starting structure.", "The magnetic order is undecided, since the lowest states are too close to rank with confidence.", "The ground state's Fermi level lies about 0.4 eV below a gap of about 4.4 eV, with 1 hole between them for every 11 atoms."]}, "run_times": {"this_property": ["HSE06 single point with band energies (11 atoms, 48 k-points, bands at 10 k-points, spin-polarised): 42 s on 16 vCPUs (Intel Xeon)."]}}